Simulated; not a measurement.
{"formula": "CaAgO2", "space_group": "Pmma", "property": "orbital make-up of the electronic states", "method": {"name": "r²SCAN, with Löwdin's projections of the states", "program": "our DFT code", "known_error": "In our tests on 61 crystals, our DFT code and VASP agreed within 0.05 eV on a centre and 1 point on a share nine times in ten, but another choice of orbitals often changes a share by 10 to 60% of itself, and typically moves a centre by 0.1 eV, or by 0.3 for an early metal's d and 0.7 for a metal's p."}, "notes": ["Our DFT code projects the states on free atoms' orbitals, made orthogonal by Löwdin's method, and our own script averages over energy, so counts and shares are approximate.", "A shell's centre is the mean energy of the middle 80% of its filled states, over all its element's atoms, and its marks are the means around their 10% and 90% points. Its count includes its share of the bonds, so a formally empty shell has one too.", "What a shell has below the lowest energy that is counted, as in the 2s bands of N, O and F, is left out, so its count can be short.", "Energies are from the Fermi level, and states are counted down to −12 eV. A shell may have gaps between its marks, so its centre is a mean and needn't be a level. Weight in a distant band can pull a mark far out, and the centre too.", "Densities of states are of both spins, and are converged to about 5%, except beside narrow peaks and in dips. Those at the Fermi level are averaged over about 0.1 eV, so beside a steep edge they take in its tail.", "The rest of the states lies in shells that aren't named, such as most elements' outer s, or in no orbital, as between the atoms. Most metals' empty p shells aren't projected on, so their neighbours' counts and shares take in part of that weight.", "The empty d shell of Ca is projected on for the shares, and not for the counts.", "The d shell of Ca is wide enough to take in part of the neighbours' states, so its weight at the Fermi level can be too high."], "caution": "The crystal's structure or ground state is in some doubt; see the notes after the results.", "structure": {"cell": {"a": 6.863, "b": 4.54, "c": 3.414}, "sites": [["Ag", "2a", 0, 0, 0], ["Ca", "2f", 0.25, 0.5, 0.4976], ["O", "2b", 0, 0.5, 0], ["O", "2e", 0.25, 0, 0.3599]], "relaxed_in": "r²SCAN", "starting_structure": "a calculated one from the Alexandria database"}, "values": {"filled_shells": {"Ag 4d": {"electrons_per_atom": 9.5, "centre_eV": -4.03, "lower_mark_eV": -5.7, "upper_mark_eV": -1.8}, "O 2p": {"electrons_per_atom": 5.2, "centre_eV": -3.14, "lower_mark_eV": -5.5, "upper_mark_eV": -1.5}}, "states_at_the_fermi_level_per_eV_per_atom": 0.22, "mean_states_per_eV_per_atom_in_ranges_from_the_fermi_level": {"−1.5 to 0 eV": 0.2, "−0.3 to 0 eV": 0.21, "0 to 0.3 eV": 0.24, "0 to 1.5 eV": 0.17}, "shares_at_the_fermi_level_percent": {"O 2p": 56, "Ag 4d": 37, "Ca 3d": 1, "the rest": 6}, "states_at_the_fermi_level_per_eV_per_atom_of_its_element": {"Ag 4d": 0.32, "Ca 3d": 0.011, "O 2p": 0.24}}, "ground_state": {"method": "r²SCAN", "program": "our DFT code", "energy_above_hull_meV_per_atom": 7, "magnetic_order": "none"}, "notes_on_the_results": {"notes": ["Within 1.5 eV of the Fermi level the density of states, per eV and atom and averaged over about 0.1 eV, is highest (0.75) at the lower end of that range. Within 1.5 eV of the Fermi level it is lowest (0.000) at the upper end of that range.", "The remaining notes are on the crystal's structure and ground state.", "The crystal lies 7 meV per atom above another structure of this formula, one built by analogy with a form of SrAgO₂, in space group C2/m.", "By the formula's charges, there are holes on its Ag or its anions, which r²SCAN may spread too far. So the real crystal may have moments or a gap, as most other salts with such holes do in our calculations."]}, "run_times": {"this_property": ["Our DFT code, r²SCAN single point with density of states, 2 runs (8 atoms, 400 k-points, 2,850-point k-mesh for the density of states): 16 s each on 16 vCPUs.", "Of these, the runs added for the analysis of the shells (methods run: r²SCAN) used 4.3 vCPU-minutes.", "Of these, the runs added for the analysis of the Fermi level (methods run: r²SCAN) used 4.3 vCPU-minutes.", "A calculation may also rest on runs that weren't added for it."]}}